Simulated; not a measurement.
{"formula": "TlTi2Br6", "space_group": "C2/m", "property": "orbital make-up of the electronic states", "method": {"name": "r²SCAN+U+rVV10 (U = 1.4 eV on Ti), with Löwdin's projections of the states", "program": "our DFT code", "known_error": "In our tests on eleven compounds of Cr to Ni, VASP's U, which acts on other orbitals than our DFT code's, gave the d states 1 to 9 points more of the valence edge, in one made the lowest empty state another band's, and moved the d states' centre up by up to 0.4 eV and the anion's p down by up to 0.6 in the five where those were compared, while another choice of orbitals often changes a share by 10 to 60% of itself."}, "notes": ["Our DFT code projects the states on free atoms' orbitals, made orthogonal by Löwdin's method, and our own script averages over energy, so counts and shares are approximate.", "A shell's centre is the mean energy of the middle 80% of its filled states, over all its element's atoms, and its marks are the means around their 10% and 90% points. Its count includes its share of the bonds, so a formally empty shell has one too.", "Energies are from the valence-band top, and states are counted down to −17 eV. A shell may have gaps between its marks, so its centre is a mean and needn't be a level. Weight in a distant band can pull a mark far out, and the centre too.", "The U lowers the filled states of the shell that it acts on and raises the empty ones, so these figures depend on its size.", "The shares of the highest filled and the lowest empty state are means over any states that are degenerate with them. Those within 0.3 eV can differ, since a flatter band nearby can outweigh that state.", "The rest of the states lies in shells that aren't named, such as most elements' outer s, or in no orbital, as between the atoms. Most metals' empty p shells aren't projected on, so their neighbours' counts and shares take in part of that weight.", "These states are calculated without spin–orbit coupling, which would split Br 4p and Tl 6p.", "The remaining notes are on the crystal's structure and ground state.", "In our tests on five chlorides and bromides, the gap in r²SCAN with a U was up to 1.5 eV too narrow.", "r²SCAN+U+rVV10 can choose the wrong magnetic order, or give one to a crystal that really has none.", "With a U, an order of the d orbitals can distort a crystal far more than it really does."], "caution": "The crystal's structure or ground state is in some doubt; see the notes after the results.", "values": {"filled_shells": {"Tl 6s": {"electrons_per_atom": 2.0, "centre_eV": -4.89, "lower_mark_eV": -6.3, "upper_mark_eV": -2.1}, "Tl 6p": {"electrons_per_atom": 0.8, "centre_eV": null, "lower_mark_eV": null, "upper_mark_eV": -2.6}, "Ti 3d": {"electrons_per_atom": 2.5, "centre_eV": -2.13, "lower_mark_eV": -5.7, "upper_mark_eV": -0.1}, "Br 4p": {"electrons_per_atom": 5.4, "centre_eV": -3.52, "lower_mark_eV": -4.9, "upper_mark_eV": -2.3}}, "shares_within_0.3_eV_of_the_valence_band_top_percent": {"Ti 3d": 83, "Br 4p": 14, "Tl 6p": 1, "the rest": 1}, "shares_within_0.3_eV_of_the_conduction_band_bottom_percent": {"Ti 3d": 85, "Br 4p": 13, "Tl 6p": 1, "the rest": 1}, "shares_of_the_highest_filled_state_percent": {"Ti 3d": 81, "Br 4p": 18, "the rest": 1}, "shares_of_the_lowest_empty_state_percent": {"Ti 3d": 87, "Br 4p": 10, "Tl 6p": 2, "the rest": 2}, "other_spins_edge_below_the_valence_band_top_eV": 1.57, "other_spins_edge_above_the_conduction_band_bottom_eV": 1.56, "top_and_bottom_have_opposite_spins": false}, "structure": {"cell": {"a": 6.79, "b": 11.472, "c": 7.412, "beta": 90.59}, "sites": [["Tl", "2a", 0, 0, 0], ["Ti", "4h", 0, 0.3416, 0.5], ["Br", "4i", 0.3735, 0, 0.7236], ["Br", "8j", 0.1724, 0.1767, 0.3029]], "relaxed_in": "r²SCAN+U+rVV10 (U = 1.4 eV on Ti)", "starting_structure": "a calculated one from the Alexandria database"}, "ground_state": {"method": "r²SCAN+U+rVV10", "program": "our DFT code", "energy_above_hull_meV_per_atom": 32, "magnetic_order": "ferromagnetic", "kind_of_order_is_decided_in_this_method": false}, "notes_on_the_results": {"notes": ["Part of Tl 6p lies far down, among the s bands, which pull its lower mark down to −15.8 eV, and can pull its centre too, which comes out at −6.32 eV, so neither is given as a value.", "The remaining notes are on the crystal's structure and ground state.", "The crystal's relaxation began in space group P-31m with 9 atoms in the primitive cell, and didn't keep that symmetry.", "The magnetic order is undecided, since the lowest states are too close to rank with confidence.", "The electrons with a U may settle in several states, and this is the lowest that a search found in this cell."]}, "run_times": {"this_property": ["Our DFT code, r²SCAN+U+rVV10 single point with density of states (9 atoms, 100 k-points, 800-point k-mesh for the density of states, spin-polarised): 86 s on 16 vCPUs (Intel Xeon)."]}}